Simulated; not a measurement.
{"formula": "Ca3BiP", "space_group": "Pnma", "property": "orbital make-up of the electronic states", "method": {"name": "r²SCAN+rVV10, with Löwdin's projections of the states", "program": "our DFT code", "known_error": "In our tests on 61 crystals, our DFT code and VASP agreed within 0.05 eV on a centre and 1 point on a share nine times in ten, but another choice of orbitals often changes a share by 10 to 60% of itself, and typically moves a centre by 0.1 eV, or by 0.3 for an early metal's d and 0.7 for a metal's p."}, "notes": ["Our DFT code projects the states on free atoms' orbitals, made orthogonal by Löwdin's method, and our own script averages over energy, so counts and shares are approximate.", "A shell's centre is the mean energy of the middle 80% of its filled states, over all its element's atoms, and its marks are the means around their 10% and 90% points. Its count includes its share of the bonds, so a formally empty shell has one too.", "Energies are from the valence-band top, and states are counted down to −17 eV. A shell may have gaps between its marks, so its centre is a mean and needn't be a level. Weight in a distant band can pull a mark far out, and the centre too.", "The shares of the highest filled and the lowest empty state are means over any states that are degenerate with them. Those within 0.3 eV can differ, since a flatter band nearby can outweigh that state.", "The rest of the states lies in shells that aren't named, such as most elements' outer s, or in no orbital, as between the atoms. At the lowest empty state it is so large that the named shells are a poor description. Most metals' empty p shells aren't projected on, so their neighbours' counts and shares take in part of that weight.", "The empty d shell of Ca is projected on for the shares, and not for the counts.", "The d shell of Ca is wide enough to take in part of the neighbours' states, so its weight in the filled states can be too high.", "These states are calculated without spin–orbit coupling, which would split Bi 6p.", "The remaining notes are on the crystal's structure and ground state.", "Without spin–orbit coupling, the gap in r²SCAN+rVV10 of a compound of Pb, Bi or Po can be far wider than the real one, as it is in PbTe and Bi₂Te₃.", "With spin–orbit coupling a gap in r²SCAN+rVV10 is usually too narrow, so it needn't be nearer the real one than the gap without."], "values": {"filled_shells": {"Bi 6s": {"electrons_per_atom": 1.8, "centre_eV": -9.73, "lower_mark_eV": -9.9, "upper_mark_eV": -9.4}, "Bi 6p": {"electrons_per_atom": 4.9, "centre_eV": -1.08, "lower_mark_eV": -2.4, "upper_mark_eV": -0.4}, "P 3p": {"electrons_per_atom": 5.0, "centre_eV": -1.54, "lower_mark_eV": -2.5, "upper_mark_eV": -0.5}}, "shares_within_0.3_eV_of_the_valence_band_top_percent": {"Bi 6p": 47, "P 3p": 29, "Ca 3d": 22, "the rest": 3}, "shares_within_0.3_eV_of_the_conduction_band_bottom_percent": {"Ca 3d": 68, "Bi 6s": 2, "Bi 6p": 1, "P 3p": 1, "the rest": 28}, "shares_of_the_highest_filled_state_percent": {"Bi 6p": 48, "P 3p": 30, "Ca 3d": 20, "the rest": 2}, "shares_of_the_lowest_empty_state_percent": {"Ca 3d": 28, "Bi 6s": 16, "Bi 6p": 2, "the rest": 54}}, "structure": {"cell": {"a": 7.785, "b": 10.643, "c": 7.479}, "sites": [["Ca", "4c", 0.0385, 0.25, 0.0992], ["Ca", "8d", 0.1986, 0.0506, 0.6961], ["Bi", "4c", 0.4391, 0.25, 0.9842], ["P", "4a", 0, 0, 0]], "relaxed_in": "r²SCAN+rVV10", "starting_structure": "a calculated one from the Open Quantum Materials Database"}, "ground_state": {"method": "r²SCAN+rVV10", "program": "our DFT code", "energy_above_hull_meV_per_atom": 0, "magnetic_order": "none"}, "run_times": {"this_property": ["Our DFT code, r²SCAN+rVV10 single point with density of states, 2 runs (20 atoms, 48 k-points, 336-point k-mesh for the density of states): 54 to 59 s each on 16 vCPUs (AMD EPYC).", "Of these, the runs added for the analysis of the shells (methods run: r²SCAN+rVV10) used 14 vCPU-minutes.", "Of these, the runs added for the analysis of the band edges (methods run: r²SCAN+rVV10) used 16 vCPU-minutes.", "A calculation may also rest on runs that weren't added for it."]}}